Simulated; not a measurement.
{"series": "Ions by the loss of Cl from MF2Cl3, in the gas", "what_changes": "the central atom, M", "about": "These values are gathered from the members' own records, and the series may have further members that aren't given here. A pair of members is compared in the methods that have both. The methods disagree on it if two put it in opposite orders, each by more than any stated margin, and it's otherwise too close to tell if one is within that margin. Signs are counted likewise. A percentage is null where the mean size is within the margin. Agreement between methods doesn't show that they're right.", "quantities": [{"quantity": "the threshold at 0 K of dissociative attachment, with the electron on what is lost, in eV", "methods_and_checks": ["A threshold is the least energy that an electron has to bring for the parts at rest, with no barrier or resonance calculated, and a negative one means that the step gives out energy. Single points in PySCF, in a triple-zeta basis with diffuse functions (quadruple zeta for CCSD(T)), on ωB97X-D3(BJ) structures, with a shared spin–orbit shift and, unless the value is vertical, zero-point energy. A member may never have been made. Each ion has the lowest form that any start reached. Other isomers weren't searched for, and may lie lower. Thresholds of attachment aren't checked against measurements."], "members": [{"member": "e⁻ + NbF2Cl3 → NbF2Cl2 + Cl⁻", "ωB97M-V": -0.48, "PBE0-D3(BJ)": -0.31, "r²SCAN-D4": -0.07, "B2GP-PLYP-D3(BJ)": -0.2, "CCSD(T)": -0.28}, {"member": "e⁻ + TaF2Cl3 → TaF2Cl2 + Cl⁻", "ωB97M-V": 0.35, "PBE0-D3(BJ)": 0.47, "r²SCAN-D4": 0.58, "B2GP-PLYP-D3(BJ)": 0.57, "CCSD(T)": 0.47}, {"member": "e⁻ + MoF2Cl3 → MoF2Cl2 + Cl⁻", "ωB97M-V": -1.43, "PBE0-D3(BJ)": -1.23, "r²SCAN-D4": -0.97, "B2GP-PLYP-D3(BJ)": -1.14, "CCSD(T)": -1.24}, {"member": "e⁻ + WF2Cl3 → WF2Cl2 + Cl⁻", "ωB97M-V": -0.31, "PBE0-D3(BJ)": -0.13, "r²SCAN-D4": 0.04, "B2GP-PLYP-D3(BJ)": -0.08, "CCSD(T)": -0.2}], "agreement": {"margin": 0.05, "all methods": {"on_each_member's_sign": {"agree": 3, "disagree": 0, "too_close_to_tell": 1}, "on_each_pair's_order": {"agree": 6, "disagree": 0}}, "PBE0-D3(BJ) against ωB97M-V": {"on_each_member's_sign": {"agree": 4, "disagree": 0}, "on_each_pair's_order": {"agree": 6, "disagree": 0}, "mean_difference": 0.167, "mean_absolute_difference_as_percent_of_the_mean_size": 26.1, "mean_absolute_difference_in_changes_between_members_as_percent_of_their_mean_size": 4.5}, "r²SCAN-D4 against ωB97M-V": {"on_each_member's_sign": {"agree": 3, "disagree": 0, "too_close_to_tell": 1}, "on_each_pair's_order": {"agree": 6, "disagree": 0}, "mean_difference": 0.362, "mean_absolute_difference_as_percent_of_the_mean_size": 56.4, "mean_absolute_difference_in_changes_between_members_as_percent_of_their_mean_size": 13.6}, "B2GP-PLYP-D3(BJ) against ωB97M-V": {"on_each_member's_sign": {"agree": 4, "disagree": 0}, "on_each_pair's_order": {"agree": 6, "disagree": 0}, "mean_difference": 0.255, "mean_absolute_difference_as_percent_of_the_mean_size": 39.7, "mean_absolute_difference_in_changes_between_members_as_percent_of_their_mean_size": 4.7}, "CCSD(T) against ωB97M-V": {"on_each_member's_sign": {"agree": 4, "disagree": 0}, "on_each_pair's_order": {"agree": 6, "disagree": 0}, "mean_difference": 0.155, "mean_absolute_difference_as_percent_of_the_mean_size": 24.1, "mean_absolute_difference_in_changes_between_members_as_percent_of_their_mean_size": 6.2}}}, {"quantity": "the threshold at 0 K of dissociative ionisation, in eV", "methods_and_checks": ["A threshold is the least energy that an electron has to bring for the parts at rest, with no barrier or resonance calculated, and a negative one means that the step gives out energy. Single points in PySCF, in a triple-zeta basis with diffuse functions (quadruple zeta for CCSD(T)), on ωB97X-D3(BJ) structures, with a shared spin–orbit shift and, unless the value is vertical, zero-point energy. A member may never have been made. Each ion has the lowest form that any start reached. Other isomers weren't searched for, and may lie lower. The check that follows covers only the members that are marked as within it. On 16 measured thresholds of dissociative ionisation (of halomethanes, three hydrides and three carbonyls), ωB97M-V is off by a mean of 0.25 eV (2.1%), which passes the limit of 3% that was set beforehand, as do its trends."], "members": [{"member": "e⁻ + NbF2Cl3 → NbF2Cl2⁺ + Cl + 2 e⁻", "ωB97M-V": 11.26, "PBE0-D3(BJ)": 11.24, "r²SCAN-D4": 11.32, "B2GP-PLYP-D3(BJ)": 11.25, "CCSD(T)": 11.26}, {"member": "e⁻ + TaF2Cl3 → TaF2Cl2⁺ + Cl + 2 e⁻", "ωB97M-V": 11.39, "PBE0-D3(BJ)": 11.34, "r²SCAN-D4": 11.41, "B2GP-PLYP-D3(BJ)": 11.38, "CCSD(T)": 11.37}, {"member": "e⁻ + MoF2Cl3 → MoF2Cl2⁺ + Cl + 2 e⁻", "ωB97M-V": 11.34, "PBE0-D3(BJ)": 11.35, "r²SCAN-D4": 11.42, "B2GP-PLYP-D3(BJ)": 11.31, "CCSD(T)": 11.34}, {"member": "e⁻ + WF2Cl3 → WF2Cl2⁺ + Cl + 2 e⁻", "ωB97M-V": 11.58, "PBE0-D3(BJ)": 11.56, "r²SCAN-D4": 11.6, "B2GP-PLYP-D3(BJ)": 11.54, "CCSD(T)": 11.55}], "agreement": {"margin": 0.05, "all methods": {"on_each_member's_sign": {"agree": 4, "disagree": 0}, "on_each_pair's_order": {"agree": 5, "disagree": 0, "too_close_to_tell": 1}}, "PBE0-D3(BJ) against ωB97M-V": {"on_each_member's_sign": {"agree": 4, "disagree": 0}, "on_each_pair's_order": {"agree": 5, "disagree": 0, "too_close_to_tell": 1}, "mean_difference": -0.02, "mean_absolute_difference_as_percent_of_the_mean_size": 0.2, "mean_absolute_difference_in_changes_between_members_as_percent_of_their_mean_size": 17.8}, "r²SCAN-D4 against ωB97M-V": {"on_each_member's_sign": {"agree": 4, "disagree": 0}, "on_each_pair's_order": {"agree": 5, "disagree": 0, "too_close_to_tell": 1}, "mean_difference": 0.045, "mean_absolute_difference_as_percent_of_the_mean_size": 0.4, "mean_absolute_difference_in_changes_between_members_as_percent_of_their_mean_size": 21.8}, "B2GP-PLYP-D3(BJ) against ωB97M-V": {"on_each_member's_sign": {"agree": 4, "disagree": 0}, "on_each_pair's_order": {"agree": 5, "disagree": 0, "too_close_to_tell": 1}, "mean_difference": -0.0225, "mean_absolute_difference_as_percent_of_the_mean_size": 0.2, "mean_absolute_difference_in_changes_between_members_as_percent_of_their_mean_size": 10.9}, "CCSD(T) against ωB97M-V": {"on_each_member's_sign": {"agree": 4, "disagree": 0}, "on_each_pair's_order": {"agree": 5, "disagree": 0, "too_close_to_tell": 1}, "mean_difference": -0.0125, "mean_absolute_difference_as_percent_of_the_mean_size": 0.1, "mean_absolute_difference_in_changes_between_members_as_percent_of_their_mean_size": 10.9}}}, {"quantity": "the threshold at 0 K of dissociative attachment, with the electron on what remains, in eV", "methods_and_checks": ["A threshold is the least energy that an electron has to bring for the parts at rest, with no barrier or resonance calculated, and a negative one means that the step gives out energy. Single points in PySCF, in a triple-zeta basis with diffuse functions (quadruple zeta for CCSD(T)), on ωB97X-D3(BJ) structures, with a shared spin–orbit shift and, unless the value is vertical, zero-point energy. A member may never have been made. Each ion has the lowest form that any start reached. Other isomers weren't searched for, and may lie lower. Thresholds of attachment aren't checked against measurements."], "members": [{"member": "e⁻ + NbF2Cl3 → NbF2Cl2⁻ + Cl", "note": "CCSD(T) is unsure, since its triples move it by 0.67 eV for this value. The singlet of NbF2Cl2⁻ lies too close to its triplet to be sure of its spin.", "ωB97M-V": 1.11, "PBE0-D3(BJ)": 1.32, "r²SCAN-D4": 1.77, "B2GP-PLYP-D3(BJ)": 1.42, "CCSD(T)": 1.31}, {"member": "e⁻ + TaF2Cl3 → TaF2Cl2⁻ + Cl", "ωB97M-V": 1.91, "PBE0-D3(BJ)": 2.19, "r²SCAN-D4": 2.35, "B2GP-PLYP-D3(BJ)": 2.12, "CCSD(T)": 1.9}, {"member": "e⁻ + MoF2Cl3 → MoF2Cl2⁻ + Cl", "note": "CCSD(T) is unsure, since its triples move it by 0.83 eV for this value.", "ωB97M-V": -0.54, "PBE0-D3(BJ)": -0.2, "r²SCAN-D4": 0.26, "B2GP-PLYP-D3(BJ)": -0.16, "CCSD(T)": -0.37}, {"member": "e⁻ + WF2Cl3 → WF2Cl2⁻ + Cl", "ωB97M-V": 0.66, "PBE0-D3(BJ)": 1.04, "r²SCAN-D4": 1.27, "B2GP-PLYP-D3(BJ)": 0.9, "CCSD(T)": 0.66}], "agreement": {"margin": 0.05, "all methods": {"on_each_member's_sign": {"agree": 3, "disagree": 1}, "on_each_pair's_order": {"agree": 6, "disagree": 0}}, "PBE0-D3(BJ) against ωB97M-V": {"on_each_member's_sign": {"agree": 4, "disagree": 0}, "on_each_pair's_order": {"agree": 6, "disagree": 0}, "mean_difference": 0.302, "mean_absolute_difference_as_percent_of_the_mean_size": 28.7, "mean_absolute_difference_in_changes_between_members_as_percent_of_their_mean_size": 7.3}, "r²SCAN-D4 against ωB97M-V": {"on_each_member's_sign": {"agree": 3, "disagree": 1}, "on_each_pair's_order": {"agree": 6, "disagree": 0}, "mean_difference": 0.628, "mean_absolute_difference_as_percent_of_the_mean_size": 59.5, "mean_absolute_difference_in_changes_between_members_as_percent_of_their_mean_size": 14.5}, "B2GP-PLYP-D3(BJ) against ωB97M-V": {"on_each_member's_sign": {"agree": 4, "disagree": 0}, "on_each_pair's_order": {"agree": 6, "disagree": 0}, "mean_difference": 0.285, "mean_absolute_difference_as_percent_of_the_mean_size": 27.0, "mean_absolute_difference_in_changes_between_members_as_percent_of_their_mean_size": 7.4}, "CCSD(T) against ωB97M-V": {"on_each_member's_sign": {"agree": 4, "disagree": 0}, "on_each_pair's_order": {"agree": 6, "disagree": 0}, "mean_difference": 0.09, "mean_absolute_difference_as_percent_of_the_mean_size": 9.0, "mean_absolute_difference_in_changes_between_members_as_percent_of_their_mean_size": 10.3}}}]}